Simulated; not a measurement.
{"material": "amorphous Si₉₃Mg₇ oxynitride with 82% N", "nominal_atomic_percent": {"Mg": 2.96, "N": 47.38, "O": 10.4, "Si": 39.26}, "how_its_cells_were_made": "The learned potential PET-MAD-S 1.6 cooled 6 melts of about 98 atoms (starting temperature 3600 to 4300 K) at 79 to 96 K/ps, with its pressure corrected to DFT's, to 45% of their starting temperature, and then to 300 K in a few ps. VASP, in r²SCAN+rVV10 without spin, then relaxed each glass's atoms and volume at 0 K. Springs kept the hot anions from pairing. So fast a quench leaves more disorder than a real glass has, and the composition may really crystallise or unmix.", "cell": "Number 2 of 6. One cell's values scatter about the glass's.", "atoms_in_the_cell": {"Mg": 3, "N": 48, "O": 11, "Si": 40}, "structure": {"method": "A learned potential's quench, last relaxed in r²SCAN+rVV10 by our DFT code.", "cubic_cell_side_angstrom": 10.554, "positions_angstrom": {"Mg": [[5.9, 2.72, 3.79], [8.96, 1.21, 5.53], [4.12, 6.72, 5.95]], "N": [[2.45, 2.77, 0.93], [9.78, 3.03, 1.47], [3.21, 5.78, 2.69], [1.85, 3.34, 8.86], [2.95, 7.74, 4.5], [8.82, 5.28, 6.7], [6.18, 4.09, 5.43], [4.85, 9.67, 0.03], [7.8, 6.31, 8.98], [7.35, 3.15, 10.47], [5.3, 4.38, 8.38], [0.25, 7.42, 5.57], [6.59, 2.49, 7.73], [0.64, 6.77, 2.91], [1.26, 8.6, 7.83], [1.2, 9.47, 3.86], [6.71, 0.44, 9.44], [9.05, 0.13, 3.78], [5.08, 4.02, 1.56], [2.58, 7.98, 9.78], [0.66, 0.86, 1.92], [2.96, 5.95, 7.63], [1.16, 5.05, 0.76], [4.77, 0.43, 7.8], [5.07, 7.01, 9.24], [4.72, 2.17, 10.06], [1.19, 3.79, 3.13], [3.53, 5.12, 10.3], [3.89, 2.83, 6.56], [7.95, 6.45, 4.77], [7.36, 8.37, 0.22], [7.01, 9.08, 4.99], [6.65, 9.99, 2.43], [2.97, 0.06, 5.55], [0.27, 6.26, 8.75], [0.79, 1.5, 4.59], [4.7, 1.4, 2.26], [3.97, 9.3, 2.88], [10.3, 1.6, 9.85], [1.86, 1.57, 7.25], [10.44, 10.41, 6.44], [6.61, 8.72, 8.07], [6.05, 6.49, 6.67], [9.5, 6.7, 0.65], [9.6, 4.35, 9.56], [4.59, 7.21, 1.29], [8.35, 7.94, 2.71], [8.91, 8.15, 6.88]], "O": [[7.42, 3.46, 2.63], [2.18, 0.35, 9.44], [9.15, 5.27, 2.84], [5.55, 7.14, 3.73], [9.48, 3.23, 4.4], [0.35, 9.49, 10.38], [7.05, 5.67, 1.02], [8.89, 10.37, 1.01], [6.84, 1.27, 4.64], [1.24, 3.86, 5.96], [7.72, 0.17, 6.87]], "Si": [[10.51, 5.65, 10.33], [7.13, 5.42, 5.88], [2.92, 9.52, 4.2], [4.19, 5.52, 1.29], [9.16, 2.97, 10.4], [10.34, 0.29, 0.52], [7.1, 7.68, 3.98], [4.19, 5.6, 8.81], [7.91, 9.21, 1.61], [7.52, 9.06, 6.64], [9.03, 3.7, 2.86], [4.91, 0.57, 9.55], [1.61, 9.32, 9.37], [0.95, 2.58, 1.83], [1.28, 1.69, 8.95], [2.24, 4.07, 10.37], [0.13, 0.25, 3.47], [1.29, 0.56, 5.92], [5.48, 3.53, 6.86], [10.5, 8.78, 6.73], [4.19, 7.98, 10.38], [7.39, 10.47, 3.95], [4.07, 7.48, 2.97], [1.58, 5.38, 2.44], [9.55, 6.75, 2.35], [9.23, 6.77, 5.86], [9.2, 5.51, 8.32], [3.59, 1.11, 6.78], [1.19, 7.75, 4.2], [7.88, 6.74, 0.07], [2.29, 3.36, 7.14], [6.42, 7.02, 8.19], [5.02, 10.33, 2.01], [6.06, 3.09, 9.29], [6.75, 4.09, 1.24], [6.54, 0.83, 7.78], [0.62, 3.18, 4.6], [4.18, 2.51, 1.14], [6.62, 9.34, 9.64], [1.78, 7.02, 8.38]]}}, "density": {"method": "The volume that VASP's r²SCAN+rVV10 gave after the learned potential's quench.", "known_error": "It was 4% from the measured density (root mean square) in 45 oxide glasses and dense films.", "g_per_cm3": 2.89}, "thermal_conductivity": {"method": "Calculated by the harmonic theory of Allen and Feldman, in r²SCAN+rVV10 without spin, by our plane-wave PAW DFT code. That relaxed the cell's atoms again at its volume, to 0.003 eV/Å, and found its force constants by perturbation theory, at 500 eV and Γ. They were interpolated to 4×4×4 wavevectors, with the long-ranged forces of the Born charges. A mode's diffusivity sums its couplings to the others by the heat flux, and we gave that sum's delta function a Gaussian's standard deviation of 1.7 meV, which is four spacings of the lower half of the modes. The modes have Bose–Einstein statistics, and the structure is frozen at every temperature. Anharmonicity, the long free paths of sound waves, any electrons' heat and a film's interfaces are left out.", "known_error": "It usually reads low, and it failed its check on films. For about 55 bulk oxide glasses at room temperature, it gave a median 0.8 of the measured value, and 0.65 to 1.1 for eight in ten. About a quarter of those were measured as diffusivities, which we multiplied by our own heat capacities. For 19 oxide and nitride films the median was 0.8 too, but that range was 0.5 to 1.6, and it predicted the changes between one laboratory's films no better than assuming none. In–Zn and In–Ga–Zn oxides read 0.45 to 0.75, and no oxide of Hf or Zr could be checked. Other temperatures are nearly unchecked, and the cold values can be much lower still, as Si₃N₄'s was at 100 K.", "cautions": ["Some of these results are doubtful; see the notes after them."], "at_300_k_w_per_m_k": 1.25, "along_x_y_and_z_at_300_k_w_per_m_k": [1.27, 1.3, 1.19], "by_temperature_w_per_m_k": {"100 K": 0.456, "150 K": 0.74, "200 K": 0.96, "250 K": 1.13, "300 K": 1.25, "400 K": 1.43, "500 K": 1.54, "600 K": 1.6}, "notes_on_the_results": {"cautions": ["In this cell, halving or doubling the Gaussian changes the value at 100 K by 14%."]}}, "dielectric_response": {"method": "Perturbation theory in r²SCAN+rVV10 by our DFT code, on a shifted 2×2×2 mesh, with the ions' part from the harmonic modes at Γ. One soft mode can dominate that part in a cell.", "known_error": "These weren't themselves checked against measurements. In 356 oxide cells both constants were a median 2% above those of a method in VASP, whose static constant erred by about 25% against measured oxides. That one was 1.6 to 1.8 times too high for five of nine films with much La or Zr, and only 0.4 to 0.6 of the four highest measured constants, those of Nb₂O₅, SrTa₂O₆, LaLuO₃ and a bismuth borate.", "electronic_dielectric_constant": 3.7, "static_dielectric_constant": 8.15, "mean_born_charges_e": {"Mg": 2.22, "N": -2.36, "O": -2.0, "Si": 3.22}}, "run_times": ["r²SCAN+rVV10 relaxation, perturbation theory with a field and Allen–Feldman sums in our DFT code (102 atoms): 364 s on 16 vCPUs (AMD EPYC)."]}